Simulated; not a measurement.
{"formula": "Lu6SeO12", "space_group": "R-3", "property": "spin–orbit splittings at the band edges", "method": {"name": "r²SCAN with spin–orbit coupling", "program": "dft", "known_error": "In our tests on 11 semiconductors with no atom heavier than tellurium, r²SCAN's split-off energies were typically 5% under the measured ones (in Carrier and Wei, arXiv:cond-mat/0403409), while its gaps are usually too narrow, and its spin splittings have had only one test against measurement (Sakano et al., arXiv:1205.3005)."}, "notes": ["The bands, and so the gap, were made self-consistent with spin–orbit coupling, with no atom moved.", "The crystal has an inversion, which with time reversal keeps every level twofold, so no band's spins are split.", "r²SCAN puts lutetium's filled 4f level too high, so it may form the valence top here or mix into it, where a real crystal's doesn't.", "The remaining notes are on the crystal's structure and ground state.", "The gap in r²SCAN is typically 20 to 30% too narrow, by our tests."], "structure": {"cell": {"a": 9.487, "c": 9.09}, "sites": [["Lu", "18f", 0.044, 0.2558, 0.644], ["Se", "3a", 0, 0, 0], ["O", "18f", 0.0327, 0.2249, 0.4017], ["O", "18f", 0.0429, 0.1801, 0.8908]], "relaxed_in": "r²SCAN", "starting_structure": "a guess, made by putting other elements into another crystal's structure, and relaxing or resizing it with learned potentials"}, "values": {"r²SCAN_gap_without_the_coupling_eV": 2.27, "r²SCAN_gap_with_the_coupling_eV": 2.14, "valence_top_at": "Γ", "conduction_bottom_at": "Γ", "valence_spin_splitting_meV": 0, "valence_spin_splitting_coefficient_α_eV_Å": 0, "conduction_spin_splitting_meV": 0, "conduction_spin_splitting_coefficient_α_eV_Å": 0}, "ground_state": {"method": "r²SCAN", "program": "dft", "energy_above_hull_meV_per_atom": 0, "magnetic_order": "none"}, "notes_on_the_results": {"notes": ["Without the coupling, neither edge is a threefold level that lies clear of the other bands, so no split-off energy is given."]}, "run_times": {"this_property": ["r²SCAN+SOC single point with band energies (19 atoms, 54 k-points, with a search for the band edges over many further k-points): 18 s on 16 vCPUs (AMD EPYC)."]}}